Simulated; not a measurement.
{"formula": "Rh2PdPt", "space_group": "P4mm", "property": "band gap", "method": {"name": "HSE06, without phonons or spin–orbit coupling", "program": "dft", "known_error": "In our tests HSE06 closed several narrow gaps, of up to 0.3 eV, and an optical one of 0.75 eV. A zero can also be false where the real crystal has a lower symmetry."}, "values": {"band_gap_eV": 0.0, "band_gap_with_spin_orbit_eV": null}, "structure": {"cell": {"a": 2.728, "c": 7.745}, "sites": [["Rh", "1a", 0, 0, 0], ["Rh", "1b", 0.5, 0.5, 0.2314], ["Pd", "1a", 0, 0, 0.484], ["Pt", "1b", 0.5, 0.5, 0.7485]], "relaxed_in": "r²SCAN", "starting_structure": "a calculated one from the Alexandria database"}, "ground_state": {"method": "r²SCAN", "program": "dft", "energy_above_hull_meV_per_atom": 25, "band_gap_eV": 0.0, "band_gap_with_spin_orbit_eV": 0.0, "magnetic_order": "none", "kind_of_order_is_decided_in_this_method": false}, "notes_on_the_results": {"notes": ["HSE06 with spin–orbit coupling wasn't run, since so plain a metal would have no gap with it either."]}, "run_times": {"this_property": ["HSE06 single point with band energies (4 atoms, 288 k-points, bands at 7 k-points): 28 s on 16 vCPUs (AMD EPYC)."]}}